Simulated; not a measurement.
{"formula": "CaCr4(PO4)4", "space_group": "P1", "property": "electric field gradients and quadrupole couplings", "method": {"name": "r²SCAN+U (U = 1 eV on Cr)", "program": "dft", "known_error": "In our tests on 74 crystals, none a known magnet or with a U, 83 quadrupole couplings lay typically 10% from the measured ones, but small ones can be far off, and in four salts with nearly degenerate d orbitals Fe's Mössbauer splittings were mostly 1.6 to 3 times too large."}, "notes": ["The gradients are for atoms at rest. Vzz is the tensor's principal value of largest size. A coupling is the size of eQVzz/h, for the isotope's tabulated quadrupole moment Q (Stone, IAEA, INDC(NDS)-0833, 2021). A site's number counts its element's sites in the structure's order.", "The gradients are those of the magnetic state, whose order, uneven filling of the orbitals or slight distortion can give a site a gradient or an asymmetry that the structure's symmetry forbids. Where it makes a site's atoms differ, the largest is given. An NQR line leaves out the hyperfine field of that order, which would split it.", "The remaining notes are on the crystal's structure and ground state.", "In our tests on oxides, the gap in r²SCAN with a U missed measured ones by 0.5 eV on average, and was about as often too wide as too narrow.", "r²SCAN+U can choose the wrong magnetic order, or give one to a crystal that really has none."], "caution": "Some of these results are doubtful; see the notes after them.", "values": {"sites": {"Ca": {"Vzz_1e21_V_per_m2": 3.08, "asymmetry": 0.4, "isotope": "43Ca", "quadrupole_coupling_size_MHz": 3.04, "highest_NQR_line_MHz": 0.64}, "Cr1": {"Vzz_1e21_V_per_m2": -3.5, "asymmetry": 0.54, "isotope": "53Cr", "quadrupole_coupling_size_MHz": 12.7, "highest_NQR_line_MHz": 6.65}, "Cr2": {"Vzz_1e21_V_per_m2": 0.98, "asymmetry": 0.93, "isotope": "53Cr", "quadrupole_coupling_size_MHz": 3.57, "highest_NQR_line_MHz": 2.02}, "Cr3": {"Vzz_1e21_V_per_m2": 3.49, "asymmetry": 0.54, "isotope": "53Cr", "quadrupole_coupling_size_MHz": 12.6, "highest_NQR_line_MHz": 6.62}, "Cr4": {"Vzz_1e21_V_per_m2": 2.61, "asymmetry": 0.82, "isotope": "53Cr", "quadrupole_coupling_size_MHz": 9.46, "highest_NQR_line_MHz": 5.24}, "P1": {"Vzz_1e21_V_per_m2": -3.02, "asymmetry": 0.66}, "P2": {"Vzz_1e21_V_per_m2": -3.6, "asymmetry": 0.6}, "P3": {"Vzz_1e21_V_per_m2": 4.43, "asymmetry": 0.39}, "P4": {"Vzz_1e21_V_per_m2": -2.43, "asymmetry": 0.9}, "O1": {"Vzz_1e21_V_per_m2": 7.74, "asymmetry": 0.78, "Vzz_axis": "at 25° to its shortest bond (to P)", "isotope": "17O", "quadrupole_coupling_size_MHz": 4.79, "highest_NQR_line_MHz": 1.31}, "O2": {"Vzz_1e21_V_per_m2": 7.39, "asymmetry": 0.7, "Vzz_axis": "at 19° to its shortest bond (to P)", "isotope": "17O", "quadrupole_coupling_size_MHz": 4.57, "highest_NQR_line_MHz": 1.27}, "O3": {"Vzz_1e21_V_per_m2": 9.47, "asymmetry": 0.34, "Vzz_axis": "towards a neighbouring P", "isotope": "17O", "quadrupole_coupling_size_MHz": 5.86, "highest_NQR_line_MHz": 1.72}, "O4": {"Vzz_1e21_V_per_m2": 9.88, "asymmetry": 0.16, "Vzz_axis": "towards a neighbouring P", "isotope": "17O", "quadrupole_coupling_size_MHz": 6.12, "highest_NQR_line_MHz": 1.83}, "O5": {"Vzz_1e21_V_per_m2": 9.67, "asymmetry": 0.57, "Vzz_axis": "towards a neighbouring P", "isotope": "17O", "quadrupole_coupling_size_MHz": 5.99, "highest_NQR_line_MHz": 1.7}, "O6": {"Vzz_1e21_V_per_m2": 8.51, "asymmetry": 0.61, "Vzz_axis": "towards a neighbouring P", "isotope": "17O", "quadrupole_coupling_size_MHz": 5.27, "highest_NQR_line_MHz": 1.49}, "O7": {"Vzz_1e21_V_per_m2": 10.5, "asymmetry": 0.77, "Vzz_axis": "at 12° to its shortest bond (to P)", "isotope": "17O", "quadrupole_coupling_size_MHz": 6.47, "highest_NQR_line_MHz": 1.78}, "O8": {"Vzz_1e21_V_per_m2": 10.0, "asymmetry": 0.53, "Vzz_axis": "at 17° to its shortest bond (to P)", "isotope": "17O", "quadrupole_coupling_size_MHz": 6.2, "highest_NQR_line_MHz": 1.77}, "O9": {"Vzz_1e21_V_per_m2": 8.37, "asymmetry": 0.6, "Vzz_axis": "towards a neighbouring P", "isotope": "17O", "quadrupole_coupling_size_MHz": 5.18, "highest_NQR_line_MHz": 1.46}, "O10": {"Vzz_1e21_V_per_m2": 10.4, "asymmetry": 0.33, "Vzz_axis": "towards a neighbouring P", "isotope": "17O", "quadrupole_coupling_size_MHz": 6.45, "highest_NQR_line_MHz": 1.89}, "O11": {"Vzz_1e21_V_per_m2": 9.59, "asymmetry": 0.23, "Vzz_axis": "towards a neighbouring P", "isotope": "17O", "quadrupole_coupling_size_MHz": 5.94, "highest_NQR_line_MHz": 1.76}, "O12": {"Vzz_1e21_V_per_m2": 7.39, "asymmetry": 0.66, "Vzz_axis": "at 14° to its shortest bond (to P)", "isotope": "17O", "quadrupole_coupling_size_MHz": 4.57, "highest_NQR_line_MHz": 1.28}, "O13": {"Vzz_1e21_V_per_m2": 9.84, "asymmetry": 0.04, "Vzz_axis": "at 16° to its shortest bond (to P)", "isotope": "17O", "quadrupole_coupling_size_MHz": 6.09, "highest_NQR_line_MHz": 1.83}, "O14": {"Vzz_1e21_V_per_m2": 9.09, "asymmetry": 0.83, "Vzz_axis": "at 21° to its shortest bond (to P)", "isotope": "17O", "quadrupole_coupling_size_MHz": 5.63, "highest_NQR_line_MHz": 1.53}, "O15": {"Vzz_1e21_V_per_m2": 8.89, "asymmetry": 0.89, "Vzz_axis": "at 16° to its shortest bond (to P)", "isotope": "17O", "quadrupole_coupling_size_MHz": 5.5, "highest_NQR_line_MHz": 1.48}, "O16": {"Vzz_1e21_V_per_m2": 8.84, "asymmetry": 0.54, "Vzz_axis": "at 15° to its shortest bond (to P)", "isotope": "17O", "quadrupole_coupling_size_MHz": 5.47, "highest_NQR_line_MHz": 1.56}}}, "structure": {"cell": {"a": 5.5, "b": 6.345, "c": 9.272, "alpha": 76.23, "beta": 82.15, "gamma": 78.3}, "sites": [["Ca", "1a", 0.0188, -0.0084, 0.0037], ["Cr", "1a", 0.0778, 0.4803, 0.0365], ["Cr", "1a", 0.2644, 0.5852, 0.4144], ["Cr", "1a", 0.6192, 0.2815, 0.2408], ["Cr", "1a", 0.8066, 0.3785, 0.6111], ["P", "1a", 0.138, 0.1399, 0.3616], ["P", "1a", 0.2491, 0.2858, 0.7293], ["P", "1a", 0.6364, 0.587, 0.9134], ["P", "1a", 0.7413, 0.7222, 0.2857], ["O", "1a", 0.057, 0.1324, 0.7365], ["O", "1a", 0.1161, 0.4977, 0.6257], ["O", "1a", 0.1386, 0.1934, 0.1867], ["O", "1a", 0.2066, 0.8972, 0.4161], ["O", "1a", 0.2405, 0.3041, 0.8936], ["O", "1a", 0.3308, 0.2633, 0.3975], ["O", "1a", 0.3656, 0.6622, 0.9746], ["O", "1a", 0.5152, 0.2178, 0.6689], ["O", "1a", 0.5443, 0.6089, 0.2438], ["O", "1a", 0.6451, 0.5451, 0.7605], ["O", "1a", 0.6953, 0.9692, 0.2167], ["O", "1a", 0.7619, 0.3663, 0.023], ["O", "1a", 0.7439, 0.6643, 0.4541], ["O", "1a", 0.8254, 0.7331, 0.9257], ["O", "1a", 0.8827, 0.2387, 0.4317], ["O", "1a", 0.9986, 0.6379, 0.2032]], "relaxed_in": "r²SCAN+U (U = 1 eV on Cr)", "starting_structure": "a calculated one from the Materials Project"}, "ground_state": {"method": "r²SCAN+U", "program": "dft", "energy_above_hull_meV_per_atom": 96, "magnetic_order": "ferrimagnetic"}, "notes_on_the_results": {"notes": ["By Löwdin's projections, O10's p orbital along the axis of Vzz holds 1.54 electrons, and the two across it 1.78 each on average; O7's p orbital along the axis of Vzz holds 1.54 electrons, and the two across it 1.78 each on average; O8's p orbital along the axis of Vzz holds 1.54 electrons, and the two across it 1.77 each on average. These counts move charge from anions to cations, so they compare only between sites with like neighbours, and to about 0.03 electron. In our tests such counts followed large changes of a gradient, but not always those of about 10%.", "Where the asymmetry is near 1, Vzz's sign and axis say little.", "The remaining notes are on the crystal's structure and ground state.", "The electrons with a U may settle in several states, and this is the lowest that a search found in this cell."]}, "run_times": {"this_property": ["r²SCAN+U single point with electric field gradients (25 atoms, 144 k-points, spin-polarised): 97 s on 16 vCPUs (AMD EPYC).", "r²SCAN+U single point (25 atoms, 144 k-points, spin-polarised): 2.0 min on 16 vCPUs (AMD EPYC).", "Together these used 58 vCPU-minutes."]}}